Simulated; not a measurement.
{"formula": "InVO4", "space_group": "C2/m", "property": "effective masses", "method": {"name": "r²SCAN without spin–orbit coupling or phonons, as the bare bands' conductivity masses, averaged over each edge's carriers at 300 K", "program": "The DFT code and BoltzTraP2 26.3.1", "known_error": "In our tests against HSE06 with spin–orbit coupling, r²SCAN's mean masses were 8% off for the electrons of 12 semiconductors and 13% off for the holes of nine, which were mostly too light."}, "notes": ["A carrier's mass is the harmonic mean over directions.", "The distance to the next band is the least at one k-point, among the states within 0.1 eV of the edge.", "Coordinates of k are in the reciprocal axes of the conventional cell.", "The remaining notes are on the crystal's structure and ground state.", "A crystal with this formula and space group has been made, but this one began from another, predicted structure, and needn't have the same arrangement of atoms.", "In our tests on thirteen oxides of pentavalent V, the gap in r²SCAN was from 13% narrower than the measured one to 30% wider, and more often wider."], "values": {"electron_mass_mₑ": 1.9, "electron_masses_by_direction_mₑ": {"along b": 0.66, "at 15° from [101]": 14, "at 20° from [10−1]": 40}, "electron_density_of_states_mass_mₑ": 8.3, "effective_density_of_conduction_states_at_300_K_per_cm3": 6e+20, "conduction_bottom_at": "near k = (0.01, 0.26, −0.05)", "distance_to_the_next_conduction_band_eV": 0.08, "hole_mass_mₑ": 2.9, "hole_masses_by_direction_mₑ": {"along b": 1.4, "at 17° from a": 4.6, "at 17° from the normal to the ab plane": 11}, "hole_density_of_states_mass_mₑ": 6.0, "effective_density_of_valence_states_at_300_K_per_cm3": 3.7e+20, "valence_top_at": "near k = (0, 0.53, 0)", "distance_to_the_next_valence_band_eV": 0.05}, "structure": {"cell": {"a": 12.863, "b": 3.71, "c": 6.873, "beta": 106.64}, "sites": [["In", "4i", 0.1948, 0, 0.2923], ["V", "4i", 0.0944, 0, 0.7224], ["O", "4i", 0.0439, 0, 0.3523], ["O", "4i", 0.1299, 0, -0.0266], ["O", "4i", 0.2397, 0, 0.6473], ["O", "4i", 0.3824, 0, 0.3101]], "relaxed_in": "r²SCAN", "starting_structure": "a guess, made by putting other elements into a known structure and scaling its cell"}, "ground_state": {"method": "r²SCAN", "program": "dft", "energy_above_hull_meV_per_atom": 112, "magnetic_order": "none"}, "notes_on_the_results": {"notes": ["The remaining notes are on the crystal's structure and ground state.", "The crystal lies 112 meV per atom above another structure of this formula, a measured one (COD 2106117) in space group Cmcm."]}, "run_times": {"this_property": ["r²SCAN single point with band energies, 5 runs (12 atoms, 72 k-points): from 7 s (bands at 109 k-points) to 11 s (bands at 320 k-points) on 16 vCPUs (AMD EPYC), summing to 46 s.", "r²SCAN single point with band energies (12 atoms, 72 k-points, bands at 2 k-points): 10 s on 4 vCPUs (AMD EPYC).", "BoltzTraP2, band interpolation and Boltzmann transport (12 atoms, 7 bands, 621 irreducible k-points): 9 s on 4 vCPUs (Intel Xeon).", "Together these used 14 vCPU-minutes."]}}